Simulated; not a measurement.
{"formula": "Sc6Mn2Ag", "space_group": "Immm", "property": "relaxed structure and formation energy", "method": {"name": "r²SCAN", "program": "dft", "known_error": "On magnetic metals in our tests, it missed measured formation enthalpies by 0.08 eV per atom and volumes by 2% on average. Its competing phases and elements may have used any of our builds. Put on one zero, their energies agreed within 0.13 meV per atom in nine of ten, but about one magnetic run in fifty ended in another state."}, "notes": ["A learned potential took the relaxation's first steps, and DFT finished it. No distortion of lower symmetry was looked for, except any that an order of spins or orbitals brings, so the crystal may be unstable against one.", "The hull is built from a list of measured and predicted phases of these elements, in the same method. Most of those were relaxed by a learned potential and then loosely by DFT, which in a few left the potential's cell as it was.", "In our tests the cohesive energies of 22 transition metals missed by 0.4 eV per atom on average, and a compound carries its elements' errors in proportion.", "The states at the Fermi level are averaged over about 0.1 eV.", "A label such as Sc1 counts that element's sites, in the structure's order.", "The formation energy is relative to hcp Sc (ferromagnetic in r²SCAN, unlike the real metal; the moments lower that metal by about 40 meV per Sc atom), antiferromagnetic δ-Mn (lower in r²SCAN than its usual form) and fcc Ag.", "Our list of phases has no other structure of this formula, so none was compared.", "r²SCAN can give a metal moments that are too large, or that the real one lacks, and can choose the wrong order."], "caution": "Some of these results are doubtful; see the notes after them.", "structure": {"cell": {"a": 8.914, "b": 9.284, "c": 9.277}, "sites": [["Sc", "8l", 0, 0.2088, 0.1747], ["Sc", "8m", 0.2995, 0, 0.2518], ["Sc", "8n", 0.3211, 0.2726, 0], ["Mn", "4e", 0.1457, 0, 0], ["Mn", "4i", 0, 0, 0.3688], ["Ag", "2b", 0, 0.5, 0.5], ["Ag", "2d", 0.5, 0, 0.5]], "relaxed_in": "r²SCAN", "before_relaxation": {"source": "a calculated one from the Alexandria database", "space_group": "Immm", "cell": {"a": 8.798, "b": 8.928, "c": 9.285}, "sites": [["Sc", "8l", 0, 0.2074, 0.1876], ["Sc", "8m", 0.2885, 0, 0.2347], ["Sc", "8n", 0.3116, 0.2827, 0], ["Mn", "4e", 0.1216, 0, 0], ["Mn", "4i", 0, 0, 0.3878], ["Ag", "2b", 0, 0.5, 0.5], ["Ag", "2d", 0.5, 0, 0.5]]}}, "values": {"formation_energy_eV_per_atom": -0.037, "energy_above_hull_meV_per_atom": 74, "cohesive_energy_eV_per_atom": 3.76, "band_gap_eV": 0.0, "states_at_fermi_level_per_eV_per_atom": 0.94, "unenhanced_sommerfeld_coefficient_mJ_per_K2_per_mol_of_atoms": 2.21, "density_g_per_cm3": 4.22, "volume_Å3_per_atom": 21.33, "magnetic_order": "ferromagnetic", "kind_of_order_is_decided_in_this_method": false, "net_moment_μB_per_formula_unit": 3.16, "dimensions_of_bonding": 3, "is_polar": false, "nearest_neighbours_Å": {"Mn–Mn": 2.44, "Sc–Mn": 2.65, "Sc–Ag": 2.92}, "neighbours": {"Sc1": "3 Mn (1 at 2.65 and 2 at 2.84 Å), 1 Ag at 3.15 Å and 9 Sc at 3.24 to 3.42 Å", "Sc2": "2 Mn at 2.71 and 2.88 Å, 2 Ag at 2.92 and 2.94 Å and 9 Sc at 3.30 to 3.57 Å", "Sc3": "3 Mn (2 at 2.91 and 1 at 2.97 Å), 2 Ag at 2.99 and 3.56 Å and 9 Sc at 3.19 to 3.45 Å", "Mn1": "1 Mn at 2.60 Å, 8 Sc (2 at 2.71, 4 at 2.84 and 2 at 2.97 Å) and 1 Ag at 3.16 Å", "Mn2": "1 Mn at 2.44 Å and 8 Sc (2 at 2.65, 2 at 2.88 and 4 at 2.91 Å)", "Ag1": "8 Sc (4 at 2.94 and 4 at 2.99 Å) and 2 Mn at 3.16 Å", "Ag2": "12 Sc (4 at 2.92, 4 at 3.15 and 4 at 3.56 Å) [distorted icosahedron]"}, "lowest_mixture_of_other_formulas": [{"formula": "Sc2Ag", "space_group": "Fd-3m", "share_of_atoms": 0.333, "formation_energy_eV_per_atom": -0.195, "structure_is_from": "Alexandria"}, {"formula": "ScMn2", "space_group": "Fd-3m", "share_of_atoms": 0.333, "formation_energy_eV_per_atom": -0.138, "structure_is_by_analogy": true}, {"formula": "Sc", "share_of_atoms": 0.333}], "energy_above_that_mixture_meV_per_atom": 74}, "notes_on_the_results": {"notes": ["The magnetic order is undecided, since the lowest states are too close to rank with confidence."]}, "run_times": {"relaxation_and_ground_state": ["The learned potential PET-OMat, first guess at the structure, which DFT may not use (18 atoms): 18 s on 4 vCPUs (Intel Xeon).", "r²SCAN single point (18 atoms, 3×3×3 k-mesh, spin-polarised): 31 s on 4 vCPUs (Intel Xeon).", "r²SCAN single point, 26 runs (spin-polarised): from 12 s (18 atoms, 144 k-points, light settings) to 3.1 min (36 atoms, 96 k-points, light settings) on 16 vCPUs, summing to 31 min.", "r²SCAN relaxation, 7 runs (spin-polarised): from 61 s (18 atoms, 108 k-points, 9 steps) to 6.3 min (72 atoms, 24 k-points, 7 steps) on 16 vCPUs, summing to 19 min.", "r²SCAN single point (18 atoms, 108 k-points, spin-polarised, light settings): 55 s on 16 vCPUs (Intel Xeon).", "r²SCAN single point with band energies (18 atoms, 256 k-points, bands at 107 k-points, spin-polarised): 94 s on 16 vCPUs (Intel Xeon).", "Together these used 14 vCPU-hours."]}}